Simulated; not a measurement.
{"formula": "Li4(BH4)(NH2)3", "space_group": "I2_13", "property": "Seebeck coefficient against doping and temperature", "of": {"carriers": "electrons"}, "method": {"name": "Boltzmann equation at a constant relaxation time, on HSE06's bands with spin–orbit coupling, as our own script fitted them to its levels and r²SCAN's", "program": "The DFT code and BoltzTraP2 26.3.1", "known_error": "In our only tests with gaps over 1 eV in r²SCAN, on three oxides and TiCoSb, whose gaps reach 2.2 eV, it fell short of all 14 measured coefficients, typically by a third."}, "notes": ["BoltzTraP2 interpolated the bands from 34 k-points that symmetry leaves distinct, and misses further points near the edges by about 2 meV.", "Each mass is that of one parabolic band with as many electrons and the same conductivity or Seebeck coefficient.", "While one sign of carrier conducts, the coefficient depends on how the relaxation time changes with energy, and not on its length. The second set of values has scattering in proportion to the density of states, which in doped crystals missed measurements by more, nearly always falling short, and sometimes had the wrong sign.", "The highest power factor is sought among the dopings of 10¹⁷ to 10²¹ per cm³ that give the coefficient the carriers' own sign, and leave the Fermi level within 0.5 eV of the gap.", "Doping only moves the Fermi level in the static crystal's bands, which is crude at 10²¹ per cm³. Phonon drag and polarons are left out, and whether the crystal can be so doped or so heated isn't calculated.", "The remaining notes are on the crystal's structure and ground state.", "The gap in r²SCAN is typically 20 to 30% too narrow, by our tests."], "caution": "The crystal's structure or ground state is in some doubt; see the notes after the results.", "structure": {"cell": {"a": 10.472}, "sites": [["Li", "8a", 0.267, 0.267, 0.267], ["Li", "12b", 0.7304, 0, 0.25], ["Li", "12b", 0.9676, 0, 0.25], ["B", "8a", 0.1385, 0.1385, 0.1385], ["N", "24c", 0.1104, 0.3675, 0.8475], ["H", "8a", 0.0713, 0.0713, 0.0713], ["H", "24c", 0.0547, 0.4468, 0.8568], ["H", "24c", 0.0721, 0.3346, 0.3689], ["H", "24c", 0.1056, 0.1324, 0.2501]], "relaxed_in": "r²SCAN", "starting_structure": "a measured one from the Crystallography Open Database"}, "values": {"net_doping_per_cm3": [1e+18, 1e+19, 1e+20, 1e+21], "seebeck_coefficient_microvolt_per_K": {"300 K": [-433, -240, -84, -17], "600 K": [-524, -327, -147, -27], "900 K": [-576, -379, -191, -34]}, "seebeck_coefficient_with_scattering_by_density_of_states_microvolt_per_K": {"300 K": [-382, -194, -53, 3], "600 K": [-471, -276, -102, 7], "900 K": [-522, -325, -140, 7]}, "conductivity_over_relaxation_time_1e18_per_ohm_m_s": {"300 K": [0.044, 0.43, 4.1, 29], "600 K": [0.041, 0.41, 3.9, 27], "900 K": [0.039, 0.39, 3.7, 25]}, "fermi_level_above_the_conduction_band_bottom_eV": {"300 K": [-0.06, 0.0, 0.12, 0.48], "600 K": [-0.19, -0.06, 0.1, 0.46], "900 K": [-0.33, -0.15, 0.06, 0.45]}, "conductivity_mass_in_electron_masses": {"300 K": [0.65, 0.65, 0.69, 0.97], "600 K": [0.68, 0.69, 0.72, 1.0], "900 K": [0.73, 0.73, 0.76, 1.1]}, "seebeck_mass_in_electron_masses": {"300 K": [0.63, 0.63, 0.63, 0.57], "600 K": [0.63, 0.63, 0.64, 0.45], "900 K": [0.63, 0.63, 0.64, 0.38]}, "highest_power_factor_over_relaxation_time_1e10_W_per_m_K2_s": {"300 K": 3.2, "600 K": 8.6, "900 K": 14}, "doping_at_that_power_factor_per_cm3": {"300 K": 4e+19, "600 K": 1e+20, "900 K": 2e+20}, "seebeck_coefficient_at_that_power_factor_microvolt_per_K": {"300 K": -138, "600 K": -140, "900 K": -151}, "gap_of_these_bands_eV": 5.23}, "ground_state": {"method": "r²SCAN", "program": "dft", "energy_above_hull_meV_per_atom": 5, "magnetic_order": "none"}, "notes_on_the_results": {"notes": ["The bands are r²SCAN's, corrected by a fit to HSE06's own levels at 33 k-points. Near the edges the fit misses a point that is left out of it by about 1 meV, on average.", "The bands have a gap of 5.23 eV, against a gap of 4.25 eV in r²SCAN with spin–orbit coupling.", "Within 0.3 eV of their bottom, the conduction bands have minima at Γ (one valley).", "The remaining notes are on the crystal's structure and ground state.", "Its volume ends 6% smaller than in the measured structure from which it began, which is beyond the usual error."]}, "run_times": {"this_property": ["r²SCAN+SOC single point with band energies, 4 runs (72 atoms, 3×3×3 k-mesh): from 29 s (bands at 3 k-points) to 98 s (bands at 43 k-points) on 16 vCPUs (Intel Xeon), summing to 3.4 min.", "Gaussian-process model of a hybrid's correction to the bands, 3 runs: 1 to 2 s each on 4 vCPUs (AMD EPYC), summing to 5 s.", "HSE06+SOC single point with band energies, 3 runs (72 atoms, 2×2×2 k-mesh, light settings): from 4.8 min to 6.6 min (both of those: bands at 9 k-points) on 32 vCPUs (Intel Xeon), summing to 18 min.", "BoltzTraP2, band interpolation and Boltzmann transport (72 atoms, 30 bands, 34 irreducible k-points): 8 s on 4 vCPUs (AMD EPYC).", "BoltzTraP2, band interpolation and search for valleys (72 atoms, 30 bands, 34 irreducible k-points): 3 s on 4 vCPUs (AMD EPYC).", "Together these used 10 vCPU-hours."]}}